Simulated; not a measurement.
{"formula": "Pd9Pt2Bi", "space_group": "P4/mmm", "property": "electric field gradients and quadrupole couplings", "method": {"name": "r²SCAN", "program": "our DFT code", "known_error": "These runs use our DFT code's usual PAW data, as the ground state did."}, "notes": ["Spin–orbit coupling is left out, which can move the gradients at and beside Pt and Bi. In our tests it moved some heavy elements' by next to nothing, and Bi's in Bi₂Se₃ by over half.", "We haven't compared a gradient at Pt with measurement, so the known error doesn't cover it.", "The gradients are those of the magnetic state, whose order, uneven filling of the orbitals or slight distortion can give a site a gradient or an asymmetry that the structure's symmetry forbids. Where it makes a site's atoms differ, the largest is given. An NQR line leaves out the hyperfine field of that order, which would split it.", "The remaining notes are on the crystal's structure and ground state.", "The magnetic orders were compared without spin–orbit coupling, which is strong on Pt, and can change which is lowest."], "caution": "Some of these results are doubtful; see the notes after them.", "values": {"sites": {"Pd1": {"Vzz_1e21_V_per_m2": -8.78, "asymmetry": 0.0, "isotope": "105Pd", "quadrupole_coupling_size_MHz": 140, "highest_NQR_line_MHz": 42.0}, "Pd2": {"Vzz_1e21_V_per_m2": -2.44, "asymmetry": 0.95, "isotope": "105Pd", "quadrupole_coupling_size_MHz": 38.9, "highest_NQR_line_MHz": 10.4}, "Pd3": {"Vzz_1e21_V_per_m2": -0.51, "asymmetry": 0.0, "isotope": "105Pd", "quadrupole_coupling_size_MHz": 8.13, "highest_NQR_line_MHz": 2.44}, "Pd4": {"Vzz_1e21_V_per_m2": -4.24, "asymmetry": 0.46, "isotope": "105Pd", "quadrupole_coupling_size_MHz": 67.6, "highest_NQR_line_MHz": 19.5}, "Pt": {"Vzz_1e21_V_per_m2": -2.42, "asymmetry": 0.0}, "Bi": {"Vzz_1e21_V_per_m2": -3.88, "asymmetry": 0.0, "Vzz_axis": "along c", "isotope": "209Bi", "quadrupole_coupling_size_MHz": 39.6, "highest_NQR_line_MHz": 6.6}}}, "structure": {"cell": {"a": 4.006, "c": 11.743}, "sites": [["Pd", "1a", 0, 0, 0], ["Pd", "2e", 0, 0.5, 0.5], ["Pd", "2g", 0, 0, 0.3375], ["Pd", "4i", 0, 0.5, 0.1756], ["Pt", "2h", 0.5, 0.5, 0.3419], ["Bi", "1c", 0.5, 0.5, 0]], "relaxed_in": "r²SCAN", "starting_structure": "a calculated one from the Alexandria database"}, "ground_state": {"method": "r²SCAN", "program": "our DFT code", "energy_above_hull_meV_per_atom": 26, "magnetic_order": "ferromagnetic", "kind_of_order_is_decided_in_this_method": false}, "notes_on_the_results": {"notes": ["The gradients are for atoms at rest. Vzz is the tensor's principal value of largest size. A coupling is the size of eQVzz/h, for the isotope's tabulated quadrupole moment Q (Stone, IAEA, INDC(NDS)-0833, 2021, and for Bi arXiv:2503.19488). A site's number counts its element's sites in the structure's order.", "By Löwdin's projections in our DFT code, Bi's p orbital along the axis of Vzz holds 1.02 electrons, and the two across it 1.00 each on average. These counts move charge from anions to cations, so they compare only between sites with like neighbours, and to about 0.03 electron. In our tests an imbalance of under 0.2 electron followed the gradient poorly.", "The gradient at Pd1, Pd2, Pd3, Pd4 and Pt is what is left of large parts that cancel. In our repeats of gradients over 0.3 × 10²¹ V/m² that passed our other checks, our DFT code's and VASP's sizes differed by over a quarter at 3 of 36 sites of Pd.", "At Pd1, Pd2, Pd3, Pd4 and Pt, a coarser mesh of k-points may change the gradient by up to a quarter, or by 0.04 × 10²¹ V/m² where it is small.", "Where the asymmetry is near 1, Vzz's sign and axis say little.", "The remaining notes are on the crystal's structure and ground state.", "The magnetic order is undecided, since the lowest states are too close to rank with confidence. DFT often gives a metal weak moments that the real one lacks, so this one's may not be real.", "Spin–orbit coupling takes the ground state's density of states at the Fermi level from 1.00 to 1.24 per eV per atom. So large a change may come from a sharp peak, and is then unreliable.", "Spin–orbit coupling takes the ground state's largest spin moment from 0.38 to 0.14 μB."]}, "run_times": {"this_property": ["Our DFT code, r²SCAN single point with electric field gradients (12 atoms, 968 k-points, spin-polarised): 88 s on 16 vCPUs (Intel Xeon).", "Our DFT code, r²SCAN single point with electric field gradients on a coarser k-mesh as a check (12 atoms, 432 k-points, spin-polarised): 95 s on 4 vCPUs (Intel Xeon).", "Our DFT code, r²SCAN single point (12 atoms, 576 k-points, spin-polarised): 31 s on 16 vCPUs (AMD EPYC).", "Together these used 38 vCPU-minutes."]}}